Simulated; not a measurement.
{"formula": "MgBe2S3", "space_group": "Cc", "property": "point defect", "of": {"defect": "Al on Mg's site"}, "method": {"name": "r²SCAN supercell at one k-point, searched from several starting structures in PBEsol, corrected for its size, and set against HSE06's band edges", "program": "VASP 6.6.1, with our DFT code for the band edges and the permittivity, and pydefect 0.10.1 for the correction", "known_error": "Twenty donors' levels were 0.15 eV from measured ones on average, but the seven deeper than 0.1 eV were 0.4 off and the worst 1.4; formation energies were 0.5 eV off for Schottky and Frenkel pairs, nearly all in halides, and a like calculation of neutral oxygen vacancies was 0.8 eV off."}, "notes": ["Charges from +1 to −1 were calculated, in a supercell of 48 atoms whose images lie 9.5 Å apart. There, at one mean-value k-point, away from Γ, VASP relaxed eleven defect structures with PBEsol, and then, with r²SCAN, the best at each charge that the defect held. A relaxation stops, often at its first step in the second functional, once it is predicted to gain under 4 meV more in the first or 8 meV in the second, and that gain is counted. One that runs out of steps may have up to 50 meV left. The size correction (after Kumagai and Oba) uses a static permittivity of 7.2 to 7.5 by axis.", "The remaining notes are on the crystal's structure and ground state.", "The gap in r²SCAN is typically 20 to 30% too narrow, by our tests."], "caution": "Some of these results are doubtful; see the notes after them.", "structure": {"cell": {"a": 6.264, "b": 10.977, "c": 6.203, "beta": 108.31}, "sites": [["Mg", "4a", 0, 0.0883, 0], ["Be", "4a", 0.0028, 0.4168, 0.994], ["Be", "4a", 0.4956, 0.243, 0.9931], ["S", "4a", 0.3538, 0.3978, 0.0944], ["S", "4a", 0.3583, 0.2302, 0.627], ["S", "4a", 0.4072, 0.0803, 0.1303]], "relaxed_in": "r²SCAN", "starting_structure": "a calculated one from the Alexandria database"}, "values": {"host_band_gap_eV": 4.12, "stable_charges": [1, 0], "further_charges_may_be_stable": true, "transition_levels": [{"charges": "+1/0", "above_valence_band_eV": null, "below_conduction_band_eV": null}], "formation_energy_with_fermi_level_at_valence_band_top_eV": {"+1": -2.63, "0": null, "-1": 5.31}, "formation_energy_with_fermi_level_in_mid_gap_eV": -0.58, "growth_for_these_energies": {"favours_the_defect": "most", "chemical_potentials_from_elements_at_0_K_eV": {"Al": 0.0, "Mg": -1.2}, "in_equilibrium_with": ["the phases into which the crystal would decompose, in its place", "elemental Al", "solid MgS from the Materials Project", "solid MgAl₂S₄ from the Materials Project"]}, "unpaired_electrons": {"+1": 0, "0": 1}}, "ground_state": {"method": "r²SCAN", "program": "our DFT code", "energy_above_hull_meV_per_atom": 66, "magnetic_order": "none"}, "notes_on_the_results": {"notes": ["Aligned by the mean electrostatic potential, HSE06's valence-band top lies 0.44 eV below r²SCAN's, and its conduction-band bottom 0.06 eV above r²SCAN's, whose gap is 3.61 eV with the supercell's settings. Unless it is said below, a deep level stays put while those edges move, so its depth changes by that edge's shift.", "It isn't known whether the defect can turn negative.", "At a charge of +1, it has 4 S at 2.25 to 2.30 Å, where Mg had 4 S at 2.40 to 2.43 Å. At a charge of 0 the defect has the localised electron. 30% of its orbital is on one Al, with 42% in all on three S nearby. The Al's 4 bonds to S, of 2.25 to 2.30 Å, lengthen by between 0.07 and 0.16 Å. The Al moves 0.34 Å relative to those neighbours.", "At a charge of −1 it or the atoms near it can rearrange, but the best such structure that was found misses being stable by 0.14 eV where it comes nearest: it has 4 S at 2.30 to 2.76 Å and 1 Be at 2.37 Å, where Mg had 4 S at 2.40 to 2.43 Å, and lies 0.7 Å off the site, and one Be atom has moved 0.9 Å towards the defect's site.", "These energies put the crystal 66 meV per atom above its competing phases of other formulas, so it is taken as level with them, which narrows the chemical potentials' range or fixes them.", "The following capture's numbers are only for information, and aren't settled, since the energy of one of its two charges isn't. At a charge of 0 the defect can capture a hole from the valence-band top, which frees 3.69 eV. The atoms then move, by 3.2 amu^½ Å in mass-weighted distance, and give 1.06 eV to phonons, so the emission peaks at 2.63 eV. Of that relaxation, 0.16 eV is the correction for the cell's size, mostly for the ions' polarisation beyond it. The motion and its forces are only those within the cell. By the forces that set off that motion, the phonons' mean energy is 40 meV, and so the Huang–Rhys factor is 26. That makes the band 0.49 eV wide at half its height in the cold, and 0.60 eV at 300 K. The two states' parabolas cross 1.6 eV up, which is the classical barrier to capture without light. Any error in HSE06's gap passes into these energies.", "At a charge of 0 the electron is loosely trapped. In our tests such ones came out up to 1.1 eV deeper than in HSE06, so that charge's energy and levels aren't settled.", "These numbers aren't settled, and are only for information. With the Fermi level at the valence-band top, the formation energy came out at 1.06 eV at a charge of 0. A localised carrier's energy is from an orbital of the distorted cell without it, and moves with its band edge from r²SCAN to HSE06. Counted from the valence-band top, the runs put the level (+1/0) at 3.69 eV.", "With the Fermi level less than 2.63 eV above the valence-band top its energy is below zero, so it would form until it had pushed the Fermi level back. No growth is in equilibrium with so unstable a crystal. Its own atoms' chemical potentials are on average 0.07 eV higher than those that are used, and one element's may be many times that, which would shift the formation energies, but not the levels.", "Only the nearest neighbours are listed, so longer bonds may be left out. HSE06 often makes so wide a gap too narrow, by a few tenths of an eV or, in the widest, by over 2 eV, so levels may lie further from one edge or both than is given, and one just inside the true gap may be missed. The edges' error also passes into the formation energies of charged states, and of those with a shallow or localised carrier."]}, "run_times": {"this_property": ["Our DFT code, r²SCAN single point (12 atoms, 60 k-points): 6 s on 4 vCPUs (AMD EPYC).", "Our DFT code, HSE06 single point with band energies (12 atoms, 3×3×3 k-mesh, bands at 2 k-points): 29 s on 16 vCPUs (AMD EPYC).", "Our DFT code, r²SCAN single point with band energies (12 atoms, 108 k-points, bands at 4 k-points): 7 s on 16 vCPUs (Intel Xeon).", "Our DFT code, r²SCAN DFPT Γ-point phonons, permittivity and Born charges with their ground state (12 atoms, 60 k-points, further k-points of its own for the field's response): 31 s on 16 vCPUs (Intel Xeon).", "pydefect, finite-size charge corrections, 16 runs: 2 to 3 s each on 4 vCPUs, summing to 34 s.", "Its runs, timed or not, include those on the perfect crystal, and any on an element, but not those behind its hull of competing phases."]}}